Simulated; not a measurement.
{"formula": "Ag2AlBS4", "space_group": "I-4", "property": "vacancy", "of": {"defect": "B vacancy", "charge": 0}, "method": {"name": "r²SCAN supercell, relaxed in a fixed cell", "program": "dft", "known_error": "In 25 pure metals the vacancy's energy was 0.3 eV from the measured one on average and up to 1.1 eV off, and five vacancies other than O's in compounds with a gap were 0.2 to 1.1 eV too low; no alloy or metallic compound was checked, and of magnetic compounds only two oxides, whose O vacancies were 0.3 and 0.9 eV too high."}, "notes": ["It is in a supercell of 64 atoms that repeats every 11.2 Å.", "In the compound the chemical potential of B is at most its element's, and wherever it is lower, the vacancy costs less by as much.", "Only the neutral defect was calculated, though in a crystal with a gap a charged one may cost less.", "The remaining notes are on the crystal's structure and ground state.", "r²SCAN puts Cu's and Ag's filled d levels too high, so such a compound's gap is typically 0.6 to 1.1 eV too narrow, and can close."], "structure": {"cell": {"a": 5.59, "c": 9.546}, "sites": [["Ag", "2a", 0, 0, 0], ["Ag", "2c", 0, 0.5, 0.25], ["Al", "2b", 0, 0, 0.5], ["B", "2d", 0, 0.5, 0.75], ["S", "8g", 0.1821, 0.2784, 0.6353]], "relaxed_in": "r²SCAN", "starting_structure": "a calculated one from the Alexandria database"}, "values": {"formation_energy_with_its_atom_put_in_its_element_eV": 3.77, "the_same_with_no_atom_moved_eV": 4.2, "element_as": "α-rhombohedral B (space group R-3m)", "change_of_net_moment_muB": 1.0}, "ground_state": {"method": "r²SCAN", "program": "dft", "energy_above_hull_meV_per_atom": 28, "magnetic_order": "none"}, "notes_on_the_results": {"notes": ["Relaxing moves the nearest atoms: 4 S by between 0.33 Å inwards and 0.26 Å outwards. The only distance that shortens by 0.4 Å or more, to under 3.6 Å, is S–S, from 3.21 to 2.14 Å.", "The crystal's gap in r²SCAN is 2.56 eV, and the vacancy leaves 2.0 empty states in it, about 1.7 eV above the valence band, and 1.0 empty states about 0.2 eV above the valence band. Its filled levels lie up to about 0.1 eV above the valence band.", "A learned potential (PET-OMat) gave DFT its first guess. It also pushed the atoms around this vacancy to look for other minima, and the lowest that it reached in that way led DFT to the form that counts. Such a search can miss a still lower one. Three further starting structures for DFT had a new bond between two of the vacancy's anions, or one anion moved into the empty site. Those gave no clearly lower form. Also relaxed: the same site from its first guess, 0.13 eV higher (its largest move is Ag's 0.14 Å); the same site from a starting structure with an anion in the empty site, 0.55 eV higher (its largest move is Ag's 1.27 Å and its shortest new contact is S–S at 2.09 Å)."]}, "run_times": {"this_property": ["The learned potential PET-OMat, relaxations of a supercell with a vacancy (63 atoms, 1 defect position): 42 s on 16 vCPUs (AMD EPYC).", "r²SCAN relaxation in a fixed cell, 11 runs (9 k-points): from 24 s (64 atoms, 5 steps) to 84 s (63 atoms, spin-polarised, 6 steps) on 16 vCPUs (AMD EPYC), summing to 9.6 min.", "r²SCAN single point, 17 runs (63 atoms, spin-polarised): from 22 s to 67 s (both of those: 9 k-points) on 16 vCPUs (AMD EPYC), summing to 12 min.", "r²SCAN single point, 2 runs (8 atoms): 6 s (72 k-points) and 7 s (128 k-points) on 4 vCPUs.", "Together these used 6.0 vCPU-hours.", "Its runs, timed or not, include those on the perfect crystal, but not any shared ones behind its element's energy."]}}